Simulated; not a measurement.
{"formula": "ZnGa3Al12", "space_group": "P4/mmm", "property": "Bader charges", "method": {"name": "r²SCAN, with Bader's analysis of the density", "program": "our DFT code", "known_error": "In our tests on over 100 crystals, our DFT code's and VASP's mean charges of an element differed by 0.01 e in the median, and by about 0.3 e at most, in perchlorates, where our DFT code's match a calculation with all the electrons."}, "notes": ["Sites are numbered by element in the order of the structure's list, and are given only where an element's atoms differ by 0.05 e or more.", "A Bader charge is not an oxidation state: in a salt it's usually smaller, and in an alloy it also counts how the atoms share the space.", "Our own script averages the atoms' charges, and gives any maximum of the density on a bond between two like atoms of a non-metal or metalloid to those atoms.", "Electrons between the atoms, as in an electride, count as an atom's unless the density has a maximum there."], "values": {"mean_charges_e": {"Zn": -0.61, "Ga": -0.89, "Al": 0.27}, "charges_of_unlike_sites_e": {"Al1": 0.2, "Al2": 0.3, "Al3": 0.3, "Al4": 0.25, "Al5": 0.29}, "mean_basin_volumes_Å3": {"Zn": 17.3, "Ga": 20.0, "Al": 14.9}}, "structure": {"cell": {"a": 3.999, "c": 15.994}, "sites": [["Zn", "1a", 0, 0, 0], ["Ga", "1b", 0, 0, 0.5], ["Ga", "2g", 0, 0, 0.2495], ["Al", "1c", 0.5, 0.5, 0], ["Al", "1d", 0.5, 0.5, 0.5], ["Al", "2h", 0.5, 0.5, 0.2487], ["Al", "4i", 0, 0.5, 0.1226], ["Al", "4i", 0, 0.5, 0.3746]], "relaxed_in": "r²SCAN", "starting_structure": "a calculated one from the Alexandria database"}, "ground_state": {"method": "r²SCAN", "program": "our DFT code", "energy_above_hull_meV_per_atom": 51, "magnetic_order": "none"}, "run_times": {"this_property": ["Our DFT code, r²SCAN single point with Bader charges (16 atoms, 864 k-points): 16 s on 16 vCPUs (AMD EPYC)."]}}